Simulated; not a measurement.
{"material": "Os(0001) on TaN-ended Ta₂N(−12−11) (ε-Fe₂N structure)", "family": "metal films on conducting carbides and nitrides", "design": {"metal": "Os(0001)", "substrate": "Ta2N(-12-11):TaN"}, "interface": "Os(0001) on TaN-ended Ta₂N(−12−11) (ε-Fe₂N structure)", "metal_structure": "hcp", "model": "A clean film on a clean face, at 0 K. It is strained to a common cell with at least six of its atoms to a layer, and never to a smaller one or a multiple of that, even where the two lattices match, so it usually meets the face at many different sites. The work of adhesion is the work to part them, or twice the metal's surface energy if that is less. The contact angle follows from it by the Young–Dupré equation.", "method": "r²SCAN+rVV10 with PAW at 450 eV, in the DFT code. The learned potential PET-MAD searched for the face's reconstruction and the film's placing, and DFT relaxed the lowest that it found, with the ceramic's lower half held and the film's outer layers rigid. There is no dipole correction. Each material's crystal and surface energy, and an insulator's band edges, were calculated once beforehand, and aren't among this design's timed runs.", "check_against_measurements": {"summary": "The work of adhesion was compared with published wetting, mostly read at second hand (Samsonov 1980, Xiao 1996, Nicholas 1998, Frage 2002, and others). Nearly all is of liquid drops, whose works were divided by 0.78, the median ratio of the liquids' measured tensions to the calculated surface energies. Only six pairs on these crystals were scored, too few for a verdict. Changes between Ag, Cu, Co and Ni on TiN were 0.89 J/m² off, against 1.68 for predicting none. The one change of substrate was 2.7 J/m² off, against a single doubtful angle for Co on ZrN, so the least change is supported only for a change of metal. On TiN and TiC, Ag, Cu, Co and Sn came out 0.5 to 1.2 J/m² too high. Pairs that reacted in the laboratory or were disputed were left out, though some are allowed here, such as Co on TiC. The angle was not scored, and the height is unchecked. Those six are all on the rock salt structure. Two that were found later, Cu on Mo₂C and Ag on Ti₂SnC, were missed by 0.1 and 0.2 J/m². The second was calculated to wet fully, so its value is just twice silver's surface energy. The other structures are unchecked, as are films of Sb, Bi and compounds.", "properties": {"work of adhesion": {"bar": "missed, with an error in a change of 1.30 J/m² where at most 0.45 was allowed, on 4 independent changes where 8 were needed", "least_change_taken_as_resolved": "1.5 J/m²"}}}, "warnings": ["This face's ending names its highest atoms, or an ionic crystal's highest cation, which needn't make up its whole outer plane."], "work_of_adhesion_J_per_m2": 5.12, "work_to_part_J_per_m2": 5.12, "work_to_part_before_sides_relax_J_per_m2": 5.99, "work_to_part_by_PET_MAD_J_per_m2": 4.49, "given_back_as_sides_relax_J_per_m2": {"film": 0.25, "ceramic": 0.63}, "contact_angle_degrees": 66, "metal_surface_energy_J_per_m2": 3.64, "ceramic_surface_energy_mean_of_both_faces_J_per_m2": 2.78, "first_layer_above_highest_ceramic_atom_angstrom": 2.18, "first_layer_to_nearest_ceramic_atom": {"Os–Ta": {"least_angstrom": 2.51, "mean_angstrom": 2.69, "film_atoms": 8, "film_atoms_near_the_least": 7, "near_means_within_angstrom": 0.35}, "Os–N": {"least_angstrom": 2.32, "mean_angstrom": 3.29, "film_atoms": 8, "film_atoms_near_the_least": 1, "near_means_within_angstrom": 0.35}}, "in_the_top_angstrom_of_a_cell_of_the_bare_face": "2 N and 6 Ta", "area_angstrom2": 51.1, "film_principal_strains": [0.0226, -0.0333], "angle_as_laid_between_film_shortest_in_plane_bond_and_face_shortest_repeat_degrees": 19.3, "k_mesh": [4, 4, 1], "crystals": ["Ta₂N is indexed in P-31m, with a = 5.279 Å, c = 4.921 Å, as DFT relaxed it. It started from the Materials Project's entry mp-1079438, which PET-MAD relaxed first."], "structure_relaxed_by_PET_MAD": {"cell_angstrom": [[-1.424, 7.075, 0.0], [-7.217, 0.0, 0.0], [0.0, 0.0, 27.9]], "elements": ["Ta", "Ta", "Ta", "N", "N", "Ta", "Ta", "Ta", "N", "Ta", "Ta", "Ta", "N", "N", "Ta", "Ta", "Ta", "N", "Ta", "Ta", "Ta", "N", "N", "Ta", "Ta", "Ta", "N", "Ta", "Ta", "Ta", "N", "N", "Ta", "Ta", "Ta", "N", "Os", "Os", "Os", "Os", "Os", "Os", "Os", "Os", "Os", "Os", "Os", "Os", "Os", "Os", "Os", "Os", "Os", "Os", "Os", "Os", "Os", "Os", "Os", "Os", "Os", "Os", "Os", "Os", "Os", "Os", "Os", "Os"], "positions_angstrom": [[-6.636, 5.498, 13.596], [-1.341, 3.228, 13.62], [-3.495, 0.899, 13.662], [-1.533, 5.298, 13.432], [-5.504, 0.499, 13.252], [-5.741, 2.63, 13.482], [-3.668, 5.142, 13.398], [-0.406, 0.324, 13.329], [-1.889, 1.568, 12.391], [-3.383, 2.799, 11.378], [-1.468, 5.138, 11.249], [-5.294, 0.436, 11.212], [-5.518, 2.57, 11.208], [-3.599, 4.93, 11.19], [-3.806, 7.069, 10.991], [-7.655, 2.32, 10.971], [-5.71, 4.665, 11.003], [-7.19, 5.883, 9.941], [-0.046, 0.038, 8.975], [-5.332, 2.397, 8.974], [-3.403, 4.754, 8.974], [-3.608, 6.893, 8.788], [-7.47, 2.177, 8.788], [-7.63, 4.303, 8.619], [-5.725, 6.631, 8.619], [-2.381, 1.95, 8.574], [-3.9, 3.191, 7.622], [-5.412, 4.431, 6.736], [-3.42, 6.739, 6.606], [-7.279, 2.023, 6.606], [-7.477, 4.166, 6.297], [-5.561, 6.509, 6.298], [-4.422, 1.505, 6.499], [-2.348, 4.039, 6.504], [-7.742, 6.339, 6.347], [-0.527, 0.43, 5.5], [-4.468, 4.594, 15.838], [-6.538, 6.436, 16.009], [-9.038, 5.492, 15.836], [-6.169, 9.048, 15.96], [-8.712, 8.227, 15.874], [-3.922, 7.214, 15.894], [-8.322, 10.812, 15.875], [-10.945, 9.884, 15.939], [-3.39, 5.782, 18.029], [-5.53, 7.589, 18.099], [-8.13, 6.721, 18.036], [-5.22, 10.262, 18.091], [-7.729, 9.366, 18.085], [-10.246, 8.465, 18.057], [-5.944, 4.941, 18.072], [-9.889, 11.124, 18.032], [-4.382, 4.63, 20.244], [-6.542, 6.399, 20.244], [-9.07, 5.514, 20.244], [-6.174, 9.052, 20.244], [-8.703, 8.168, 20.244], [-4.014, 7.283, 20.244], [-8.335, 10.82, 20.244], [-10.863, 9.936, 20.244], [-3.417, 5.809, 22.4], [-5.577, 7.578, 22.4], [-8.105, 6.694, 22.4], [-5.209, 10.231, 22.4], [-7.737, 9.347, 22.4], [-10.265, 8.462, 22.4], [-5.945, 4.925, 22.4], [-9.898, 11.115, 22.4]]}, "structure_relaxed_by_DFT": {"cell_angstrom": [[-1.424, 7.075, 0.0], [-7.217, 0.0, 0.0], [0.0, 0.0, 27.9]], "elements": ["Ta", "Ta", "Ta", "N", "N", "Ta", "Ta", "Ta", "N", "Ta", "Ta", "Ta", "N", "N", "Ta", "Ta", "Ta", "N", "Ta", "Ta", "Ta", "N", "N", "Ta", "Ta", "Ta", "N", "Ta", "Ta", "Ta", "N", "N", "Ta", "Ta", "Ta", "N", "Os", "Os", "Os", "Os", "Os", "Os", "Os", "Os", "Os", "Os", "Os", "Os", "Os", "Os", "Os", "Os", "Os", "Os", "Os", "Os", "Os", "Os", "Os", "Os", "Os", "Os", "Os", "Os", "Os", "Os", "Os", "Os"], "positions_angstrom": [[-6.651, 5.534, 13.558], [-1.339, 3.222, 13.601], [-3.495, 0.909, 13.666], [-1.566, 5.31, 13.459], [-5.508, 0.539, 13.217], [-5.736, 2.65, 13.444], [-3.698, 5.14, 13.359], [-0.392, 0.322, 13.314], [-1.882, 1.566, 12.377], [-3.385, 2.806, 11.333], [-1.463, 5.151, 11.244], [-5.291, 0.438, 11.197], [-5.519, 2.583, 11.192], [-3.608, 4.931, 11.166], [-3.824, 7.08, 10.983], [-7.657, 2.357, 10.953], [-5.714, 4.679, 10.964], [-7.188, 5.88, 9.933], [-0.046, 0.038, 8.975], [-5.332, 2.397, 8.974], [-3.403, 4.754, 8.974], [-3.608, 6.893, 8.788], [-7.47, 2.177, 8.788], [-7.63, 4.303, 8.619], [-5.725, 6.631, 8.619], [-2.381, 1.95, 8.574], [-3.9, 3.191, 7.622], [-5.412, 4.431, 6.736], [-3.42, 6.739, 6.606], [-7.279, 2.023, 6.606], [-7.477, 4.166, 6.297], [-5.561, 6.509, 6.298], [-4.422, 1.505, 6.499], [-2.348, 4.039, 6.504], [-7.742, 6.339, 6.347], [-0.527, 0.43, 5.5], [-4.463, 4.602, 15.767], [-6.483, 6.425, 15.959], [-9.017, 5.488, 15.764], [-6.159, 9.063, 15.906], [-8.713, 8.247, 15.815], [-3.867, 7.194, 15.847], [-8.287, 10.797, 15.856], [-10.921, 9.858, 15.891], [-3.373, 5.78, 18.002], [-5.527, 7.588, 18.064], [-8.095, 6.706, 17.976], [-5.19, 10.248, 18.053], [-7.709, 9.353, 18.046], [-10.229, 8.463, 18.022], [-5.912, 4.936, 18.033], [-9.873, 11.123, 17.999], [-4.36, 4.624, 20.165], [-6.521, 6.392, 20.165], [-9.049, 5.508, 20.165], [-6.153, 9.045, 20.165], [-8.681, 8.161, 20.165], [-3.993, 7.277, 20.165], [-8.313, 10.814, 20.165], [-10.841, 9.93, 20.165], [-3.395, 5.803, 22.32], [-5.555, 7.572, 22.32], [-8.084, 6.687, 22.32], [-5.188, 10.224, 22.32], [-7.716, 9.34, 22.32], [-10.244, 8.456, 22.32], [-5.923, 4.918, 22.32], [-9.876, 11.109, 22.32]]}, "run_times": ["search of a film's placings with PET-MAD (68 atoms): 70 s on 16 vCPUs (AMD EPYC).", "r²SCAN+rVV10 relaxation of a slab, 5 runs (32 to 68 atoms): 47 to 196 s each on 16 vCPUs (AMD EPYC)."]}